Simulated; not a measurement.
{"formula": "ZnO", "space_group": "R3m", "property": "lattice thermal conductivity", "of": {"temperature_K": 300}, "method": {"name": "the phonons' Boltzmann equation with three-phonon, four-phonon and isotope scattering, and wave-like tunnelling between branches, on forces from r²SCAN", "program": "The DFT code, phono3py 4.13 and FourPhonon 1.3, with our own scripts for the force constants", "known_error": "In our test of r²SCAN near 300 K on 44 crystals that are bonded in three dimensions, it lay typically 13% above single crystals' measured values and 50% above polycrystals', and one in ten was off by a factor of 2."}, "notes": ["The conductivity is a mean over directions, for the perfect lattice as it is at 0 K, whether or not that survives to this temperature.", "The force constants were fitted to the forces in 186 randomly displaced supercells, with Born charges found by perturbation theory with r²SCAN.", "The strongest bonds set the cubic forces' share, which says little of a loosely held atom.", "The carriers' medians are weighted by the heat that each mode carries, and that of the free path needn't be the product of the other two. These medians follow whichever modes still carry the heat, so more scattering can raise them.", "Branches are counted from the lowest at each wavevector.", "The phonons' mesh has 2,025 wavevectors, and a listed mode's share of the heat is that of all its equivalent wavevectors together. The modes nearest Γ also stand for the longer waves that the mesh misses, so their shares, and those of the lowest frequencies, depend on the mesh.", "Tunnelling between branches is in the conductivity, and is left out of the shares of the heat and of the medians.", "The grains' walls are taken to scatter every phonon. The values by axis within one grain include tunnelling.", "An element's sites are numbered in the order in which the structure lists them.", "Wavevectors q are in the reciprocal axes of the conventional cell.", "The remaining notes are on the crystal's structure and ground state.", "The gap of an oxide of Zn, Cd, In or tetravalent Sn in r²SCAN is often half the real one."], "values": {"conductivity_W_per_m_K": 41, "conductivity_by_axis_W_per_m_K": {"a": 41, "b": 41, "c": 41}, "isotopically_pure_conductivity_W_per_m_K": 45, "conductivity_in_100_nm_grains_W_per_m_K": 19, "conductivity_by_axis_within_one_100_nm_grain_W_per_m_K": {"a": 20, "b": 20, "c": 18}, "frequency_below_which_heat_is_carried_in_100_nm_grains_cm-1": {"50%": 105, "90%": 199}, "percent_of_heat_by_the_lowest_three_branches_in_100_nm_grains": 49, "lattice_thermal_diffusivity_mm2_per_s": 14, "isochoric_heat_capacity_MJ_per_m3_K": 2.81, "heat_carriers": {"median_free_path_nm": 120, "median_speed_km_per_s": 2.8, "median_lifetime_ps": 42, "percent_of_heat_capacity_that_carries_half_the_heat": 2.1}, "frequency_below_which_heat_is_carried_cm-1": {"50%": 72, "90%": 161}, "percent_of_heat_by_frequency_cm-1": {"0 to 40": 13, "40 to 60": 25, "60 to 80": 18, "80 to 100": 12, "100 to 120": 9, "120 to 140": 8, "140 to 160": 4, "160 to 180": 4, "180 to 200": 2, "over 200": 5}, "percent_of_heat_by_branch": {"1": 18, "2": 21, "3": 28, "4": 7, "5": 5, "6": 6, "7 to 18": 15}, "modes_that_carry_the_most_heat": [{"branch": 3, "at": "q = (1/15, 0, 0)", "equivalent_wavevectors": 6, "frequency_cm-1": 49, "speed_km_per_s": 6.1, "lifetime_ps": 200, "percent_of_heat": 6.5}, {"branch": 3, "at": "q = (0, 1/15, 1/3)", "equivalent_wavevectors": 6, "frequency_cm-1": 54, "speed_km_per_s": 5.8, "lifetime_ps": 140, "percent_of_heat": 3.5}, {"branch": 3, "at": "q = (1/15, 0, 1/3)", "equivalent_wavevectors": 6, "frequency_cm-1": 58, "speed_km_per_s": 6.1, "lifetime_ps": 120, "percent_of_heat": 3.3}, {"branch": 3, "at": "q = (0, 0, 1/3)", "equivalent_wavevectors": 2, "frequency_cm-1": 31, "speed_km_per_s": 6.5, "lifetime_ps": 440, "percent_of_heat": 3.0}, {"branch": 3, "at": "q = (1/15, 0, 2/3)", "equivalent_wavevectors": 6, "frequency_cm-1": 72, "speed_km_per_s": 5.7, "lifetime_ps": 86, "percent_of_heat": 1.5}, {"branch": 3, "at": "q = (0, 1/15, 2/3)", "equivalent_wavevectors": 6, "frequency_cm-1": 70, "speed_km_per_s": 5.5, "lifetime_ps": 90, "percent_of_heat": 1.5}, {"branch": 1, "at": "q = (1/15, 0, 0)", "equivalent_wavevectors": 6, "frequency_cm-1": 21, "speed_km_per_s": 2.6, "lifetime_ps": 220, "percent_of_heat": 1.3}, {"branch": 2, "at": "q = (1/15, 0, 0)", "equivalent_wavevectors": 6, "frequency_cm-1": 23, "speed_km_per_s": 3.0, "lifetime_ps": 140, "percent_of_heat": 1.1}], "heat_capacity_weighted_anharmonic_linewidth_percent_of_frequency": 0.74, "cubic_forces_at_classical_thermal_displacements_percent_of_harmonic": 22, "four_phonon_percent_of_heat_carrying_phonons_scattering": 14, "tunnelling_percent_of_conductivity": 1}, "measured": ["Measured on ZnO (wurtzite, P63mc): thermal conductivity 0.54 W/(cm K), or 54 W/(m K) (300 K).", "Measured on ZnO (wurtzite, P63mc): thermal conductivity 60 W/(m K) (in the basal plane).", "Measured on ZnO (P63mc): thermal conductivity 54 W/(m K) (single crystal, along c, 300 K).", "Measured on ZnO (P63mc): thermal conductivity 60 W/(m K) (ceramic, 298 K, 0.5% porosity).", "Measured on ZnO (P63mc): thermal conductivity 54 W/(m K) (300 K, handbook value)."], "structure": {"cell": {"a": 3.229, "c": 23.531}, "sites": [["Zn", "3a", 0, 0, 0], ["Zn", "3a", 0, 0, 0.2221], ["Zn", "3a", 0, 0, 0.4444], ["O", "3a", 0, 0, 0.0839], ["O", "3a", 0, 0, 0.3062], ["O", "3a", 0, 0, 0.5283]], "relaxed_in": "r²SCAN", "starting_structure": "a calculated one from the Open Quantum Materials Database"}, "ground_state": {"method": "r²SCAN", "program": "dft", "energy_above_hull_meV_per_atom": 0, "magnetic_order": "none"}, "notes_on_the_results": {"notes": ["The conductivity would be 17% higher without four-phonon scattering, and 1% lower in the relaxation-time approximation.", "Our own correction for the longest sound waves, which phono3py's mesh samples poorly, gives 9% of the conductivity.", "By the fitted force constants, the lowest optical mode at Γ is 79 cm⁻¹, moving the atoms mostly perpendicular to c, with 85% of its kinetic energy on Zn (50% on Zn1 and 34% on Zn2) and 15% on O; and the lowest mode of the waves that double the cell, at q = (0, 0, 3/2), is 49 cm⁻¹, moving the atoms mostly perpendicular to c, with 82% of its kinetic energy on Zn (51% on Zn3 and 24% on Zn1) and 18% on O (11% on O1). A mode can be low because its atoms are heavy, so these shares needn't show which atom is held most loosely.", "A separate calculation of its harmonic spectrum, by frozen waves, found no imaginary mode at its own wavevectors."]}, "run_times": {"this_property": ["Drawing of randomly displaced supercells: 1 s on 4 vCPUs (AMD EPYC).", "r²SCAN single point, 188 runs: from 8 s (18 atoms, 20 k-points) to 26 s (30 atoms, 20 k-points) on 4 vCPUs (AMD EPYC), summing to 46 min.", "r²SCAN single point, 2 runs (30 atoms, 36 k-points): 10 to 12 s each on 16 vCPUs (AMD EPYC).", "r²SCAN DFPT permittivity and Born charges with their ground state (6 atoms, 432 k-points, further k-points of its own for the field's response): 25 s on 16 vCPUs (AMD EPYC).", "phono3py and FourPhonon, phonon Boltzmann transport with three-phonon scattering and randomly sampled four-phonon processes, after a fit of force constants to given forces (6 atoms, 2,025 three-phonon q-points): 2.9 min on 16 vCPUs (AMD EPYC).", "Together these used 4.1 vCPU-hours."]}}